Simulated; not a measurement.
{"formula": "PtZn5", "space_group": "C2/m", "property": "optical response and colour of a metal", "method": {"name": "r²SCAN", "program": "dft", "known_error": "In our tests on 21 metals, its reflectance near 633 nm missed the measured one by 4 percentage points in the median, but by 19 to 28 in copper, TiN and AuAl₂, and in an earlier test by 38 in VN."}, "notes": ["The spectrum is that of independent particles, without local fields or spin–orbit coupling. The free electrons' damping isn't calculated, but taken as 0.1 eV. The transitions between bands are smeared by 0.1 eV, and their lifetimes, which would smooth peaks and dips, are left out.", "A reflectance is a flat surface's at normal incidence, and the colour is that of its mirror reflection in daylight. They and ε are means over polarisations. The film is free-standing and has that mean ε, and the sunlight is AM1.5G. The sphere is far smaller than the wavelength, and a value for a range is a mean over photon energy.", "The lowest plasmon is taken as the first energy at which ε₁ rises through zero with an ε₂ under 2, or under 5 if that zero is sharp. The strongest peak of energy loss can lie far higher. Over 8 eV ε₁ often grazes zero, so the plasmon can be many eV wide, and another zero could have counted. Its energy hasn't been tested against measurement."], "caution": "The crystal's structure or ground state is in some doubt; see the notes after the results.", "structure": {"cell": {"a": 4.657, "b": 8.172, "c": 4.66, "beta": 109.1}, "sites": [["Pt", "2a", 0, 0, 0], ["Zn", "2d", 0, 0.5, 0.5], ["Zn", "4g", 0, 0.3327, 0], ["Zn", "4h", 0, 0.1659, 0.5]], "relaxed_in": "r²SCAN", "starting_structure": "a calculated one from the Alexandria database"}, "values": {"unscreened_plasma_energy_of_free_electrons_eV": 7.63, "least_unscreened_plasma_energy_over_polarisations_eV": 7.2, "polarisation_of_plasmon_and_onset": "in the direction in which the crystal conducts best", "lowest_plasmon_eV": 14.05, "interband_onset_eV": null, "reflectance_percent": {"450 nm": 64, "550 nm": 70, "633 nm": 69, "650 nm": 70}, "permittivity_at_633_nm": {"ε1": -14, "ε2": 22}, "interband_ε2": {"0.5 eV": 46, "0.75 eV": 41, "1 eV": 32, "1.25 eV": 27, "1.5 eV": 27, "2 eV": 22, "3 eV": 11, "5 eV": 8.2}, "plasmonic_quality_−ε1/ε2_at_633_nm": 0.61, "colour_CIELAB": {"L*": 87, "a*": -2, "b*": 4, "C*": 5}, "sunlight_absorbed_by_an_opaque_piece_percent": 27, "daylight_through_a_10_nm_film_percent": 20, "width_of_hyperbolic_range_eV": 0.0, "absorption_of_a_small_sphere_in_water_um2_per_um3": {"400 to 700 nm": 15, "700 to 1350 nm": 3.3}, "mean_interband_ε2_from_800_to_2500_nm": 34}, "ground_state": {"method": "r²SCAN", "program": "dft", "energy_above_hull_meV_per_atom": 54, "magnetic_order": "none"}, "notes_on_the_results": {"notes": ["The free electrons' plasma energy is 7.63 eV (8.1 at 38° from a, 7.5 along b and 7.2 at 19° from c). The plasmon is given for light polarised in the direction in which the crystal conducts best. With the transitions between bands, the lowest plasmon lies at 14.05 eV, where that polarisation's ε₁ rises through zero and ε₂, with the free electrons' part, is 1.2.", "For light polarised in the direction in which the crystal conducts best, the ε₂ of the transitions between bands is already over 1 at 0.3 eV, the lowest energy that is looked at, so no onset is given. A clear window, in which it stays under 1 just above the plasmon, is looked for only where the plasmon lies under 5 eV.", "At 633 nm, depending on the polarisation, the reflectance runs from 67 to 72%, a contrast of 5 points.", "The absorption of a small sphere of it in water has no strong, clear peak between 0.5 and 5 eV, but rises to 64 μm² per μm³ by 5 eV. The sphere's plasmon needs ε₁ near −3.5 and a small ε₂.", "The remaining notes are on the crystal's structure and ground state.", "Another structure of this formula, one from Alexandria in space group P-62m, lies 22 meV per atom below the crystal."]}, "run_times": {"this_property": ["r²SCAN single point with independent-particle optics (6 atoms, 768 k-points, 384-point k-mesh for the optics, 72 bands, k·p interpolation between the k-points): 2.3 min on 4 vCPUs (Intel Xeon)."]}}